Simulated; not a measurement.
{"formula": "YPdGa", "space_group": "Pnma", "property": "optical response and colour of a metal", "method": {"name": "r²SCAN", "program": "dft", "known_error": "In our tests on 21 metals, its reflectance near 633 nm missed the measured one by 4 percentage points in the median, but by 19 to 28 in copper, TiN and AuAl₂, and in an earlier test by 38 in VN."}, "notes": ["The spectrum is that of independent particles, without local fields or spin–orbit coupling. The free electrons' damping isn't calculated, but taken as 0.1 eV. The transitions between bands are smeared by 0.1 eV, and their lifetimes, which would smooth peaks and dips, are left out.", "A reflectance is a flat surface's at normal incidence, and the colour is that of its mirror reflection in daylight. They and ε are means over polarisations. The film is free-standing and has that mean ε, and the sunlight is AM1.5G. The sphere is far smaller than the wavelength, and a value for a range is a mean over photon energy.", "The lowest plasmon is taken as the first energy at which ε₁ rises through zero with an ε₂ under 2, or under 5 if that zero is sharp. The strongest peak of energy loss can lie far higher. Over 8 eV ε₁ often grazes zero, so the plasmon can be many eV wide, and another zero could have counted. Its energy hasn't been tested against measurement."], "caution": "The crystal's structure or ground state is in some doubt; see the notes after the results.", "structure": {"cell": {"a": 6.985, "b": 4.459, "c": 7.551}, "sites": [["Y", "4c", 0.0147, 0.25, 0.202], ["Pd", "4c", 0.2889, 0.25, 0.9086], ["Ga", "4c", 0.1829, 0.25, 0.5797]], "relaxed_in": "r²SCAN", "starting_structure": "a calculated one from the Materials Project"}, "values": {"unscreened_plasma_energy_of_free_electrons_eV": 3.79, "least_unscreened_plasma_energy_over_polarisations_eV": 3.07, "polarisation_of_plasmon_and_onset": "along b", "lowest_plasmon_eV": 13.25, "interband_onset_eV": null, "reflectance_percent": {"450 nm": 41, "550 nm": 51, "633 nm": 61, "650 nm": 62}, "permittivity_at_633_nm": {"ε1": -6.3, "ε2": 13}, "interband_ε2": {"0.5 eV": 82, "0.75 eV": 59, "1 eV": 33, "1.25 eV": 26, "1.5 eV": 19, "2 eV": 12, "3 eV": 8.3, "5 eV": 7.1}, "plasmonic_quality_−ε1/ε2_at_633_nm": 0.49, "colour_CIELAB": {"L*": 77, "a*": 5, "b*": 12, "C*": 13}, "sunlight_absorbed_by_an_opaque_piece_percent": 40, "daylight_through_a_10_nm_film_percent": 37, "width_of_hyperbolic_range_eV": 0.0, "absorption_of_a_small_sphere_in_water_um2_per_um3": {"400 to 700 nm": 24, "700 to 1350 nm": 5.6}, "mean_interband_ε2_from_800_to_2500_nm": 41}, "ground_state": {"method": "r²SCAN", "program": "dft", "energy_above_hull_meV_per_atom": 0, "magnetic_order": "none"}, "notes_on_the_results": {"notes": ["The free electrons' plasma energy is 3.79 eV (4.1 along a, 4.1 along b and 3.1 along c). The plasmon is given for light polarised along b, where the crystal conducts best. That polarisation's ε₁ first rises through zero at 2.45 eV, but with an ε₂ of 5.6 that is too damped to count as a plasmon. The lowest zero that is sharp, or has little loss, is the plasmon at 13.25 eV.", "For light polarised along b, the ε₂ of the transitions between bands is already over 1 at 0.3 eV, the lowest energy that is looked at, so no onset is given. A clear window, in which it stays under 1 just above the plasmon, is looked for only where the plasmon lies under 5 eV.", "At 633 nm, depending on the polarisation, it reflects 62% along a, 63% along b and 57% along c, a contrast of 7 points by the unrounded values.", "The absorption of a small sphere of it in water has no strong, clear peak between 0.5 and 5 eV, but rises to 71 μm² per μm³ by 5 eV. The sphere's plasmon needs ε₁ near −3.5 and a small ε₂.", "From 2.45 eV to 3.86 eV, ε₁ is negative for one polarisation and positive for another, and that is the widest of several such stretches. But to count as hyperbolic it has to be larger in size than ε₂ in both, and no such range is 0.05 eV wide. Within that stretch it comes nearest at 2.76 eV, where ε is −0.04 + 8.6i along a, 2.4 + 6.8i along b and −3.8 + 11i along c.", "The remaining notes are on the crystal's structure and ground state.", "Learned potentials relaxed some other structures of this formula and put them higher, and DFT didn't calculate them, so one may still be lower."]}, "run_times": {"this_property": ["r²SCAN single point with independent-particle optics (12 atoms, 240 k-points, 108 empty bands): 82 min on 4 vCPUs (AMD EPYC)."]}}